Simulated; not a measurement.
{"material": "amorphous Si₀.₇Al₀.₃O₀.₇₄N₀.₇₄ on monolayer MoS₂", "family": "amorphous insulators on monolayer channels", "design": {"channel": "MoS2", "host": "Si", "guest": "Al", "share": 0.3, "nitrogen": 0.5}, "what": "one periodic stack of amorphous Si₀.₇Al₀.₃O₀.₇₄N₀.₇₄ and monolayer MoS₂, with two interfaces", "formula": "Al17Mo12H8N43O43S24Si39", "method": "A stack is periodic, with one perfect trigonal prismatic sheet of 12 formula units between the two faces of a film of the insulator. The film was melted and quenched alone by the learned potential PET-MAD, with every mass set to 25 u, and four hydrogens on each face, which extra anions balance (two H₂O in an oxide). Restraints kept it within 21 Å, the anions apart, and each hydrogen on an anion near its face. That potential, with D3's dispersion, laid the sheet on the film and set the stack's height. Then r²SCAN+rVV10 relaxed its atoms for up to about eight steps at Γ, and r²SCAN at one other k-point lined up the sheet and the film's middle by the potentials at their atoms. The insulator's edges are medians over 6 cells of the glass alone, which PET-MAD quenched and r²SCAN relaxed. They are from PBE0 with 1/ε∞ of exact exchange, in one snapshot of PET-MAD's zero-point and 300 K vibrations. The sheet is cut from the 2H crystal, as r²SCAN+rVV10 relaxes that. Its edges are the free sheet's in HSE06, each moved as spin–orbit coupling moves r²SCAN's. The code is our DFT code, but for the crystal, the spin–orbit shifts and the glass's ε∞, which are VASP's.", "check_against_measurements": {"summary": "This method failed its check, against 20 barriers for holes by photoemission on MoS₂ and WS₂ of one or more layers. A change of insulator was 1.31 eV off (root mean square), where 0.5 was allowed and predicting no change gives 1.28. The values were 1.0 eV off, and the worst, one each of TiO₂ and ZnO, 2.5 eV. Three changes of channel on silica were 0.95 eV off, against 0.57. Six conduction edges by internal photoemission were from 0.4 eV too low to 1.4 eV too high. These figures are from before hydrogen was tethered to the anions in the melt. The channel's gap, which the barrier for electrons subtracts, is unchecked, as are the density, the permittivity and the bonds.", "properties": {}}, "caveats": ["The barriers rest on the dipoles of the film's faces, which the potential and the assumed amount of hydrogen set, and the standard errors leave that out. The potential feels no long-range field, and nothing keeps a film unpolarised. So a stack's barriers are for the film's middle, between faces whose own can differ by 2 eV. An insulator that is grown on a sheet may meet it quite differently, and its screening of the sheet's gap isn't included.", "A stack has a gap if r²SCAN gives it over 0.3 eV at its one k-point. The others are averaged in, and the mean is unsound if they are the majority.", "By our own rule, a cell is partly crystallised if its cations' strongest Bragg peak is over half a perfect crystal's. Glassy ones have 0.15 to 0.4 of it, and some lie between.", "The hybrid's gaps of these glasses can miss those of real films by about 2 eV either way. Silica's is 9.9 eV against a measured 8.9 (Afanas'ev and Stesmans, 2000).", "The quick quench leaves defects in some films, such as molecules of water, or silicon with under four anions."], "against_photoemission": "This very pair wasn't compared. In the check's SiO₂ on monolayer MoS₂, the insulator's conduction edge over the channel's valence edge is 1.41 eV above one group's measured value. In the check's SiO₂ on multilayer MoS₂, the insulator's conduction edge over the channel's valence edge is 0.97 eV above one group's measured value. Nitrogen moves the valence edge, and this design may miss by another amount.", "this_stack": {"electron_barrier_ev": 2.74, "hole_barrier_ev": 1.133, "r2scan_gap_at_one_k_point_ev": 0.59}, "mean_of_all_stacks": {"electron_barrier_ev": 2.565, "hole_barrier_ev": 1.308, "percent_with_a_gap": 75.0}, "partly_crystallised": false, "strongest_bragg_peak_of_the_cations": 0.197, "closest_pair_across_without_hydrogen": {"atoms": "S–Si", "angstrom": 2.56}, "hydrogens_on_no_anion": 0, "oxygens_with_two_or_more_hydrogens": 0, "silicons_with_under_four_anions": 1, "quench_ps": 13.8, "structure_from_learned_potential": {"lattice_angstrom": [[11.0, 0.0, 0.0], [-5.5, 9.526, 0.0], [0.0, 0.0, 26.212]], "sites_fractional": [["Mo", 0.1449, 0.6334, 0.0615], ["S", 0.8102, 0.3006, 0.0018], ["S", 0.8133, 0.3006, 0.1205], ["Mo", 0.3125, 0.9668, 0.0626], ["S", 0.9783, 0.6352, 0.0028], ["S", 0.9793, 0.6328, 0.1218], ["Mo", 0.1447, 0.1334, 0.0611], ["S", 0.8127, 0.7993, 0.0044], ["S", 0.8119, 0.8013, 0.1224], ["Mo", 0.3101, 0.4661, 0.0604], ["S", 0.977, 0.1315, 0.0016], ["S", 0.9796, 0.136, 0.1206], ["Mo", 0.4772, 0.7997, 0.0633], ["S", 0.1443, 0.4675, 0.0007], ["S", 0.1419, 0.4634, 0.1185], ["Mo", 0.4784, 0.3008, 0.0614], ["S", 0.1458, 0.9646, 0.0039], ["S", 0.1465, 0.9695, 0.1217], ["Mo", 0.6444, 0.6335, 0.063], ["S", 0.3119, 0.2999, 0.0012], ["S", 0.3091, 0.3003, 0.1195], ["Mo", 0.8118, 0.967, 0.0625], ["S", 0.4798, 0.6362, 0.0032], ["S", 0.4722, 0.6289, 0.1221], ["Mo", 0.6452, 0.1339, 0.0619], ["S", 0.3132, 0.801, 0.003], ["S", 0.3099, 0.7994, 0.1218], ["Mo", 0.8124, 0.4674, 0.0619], ["S", 0.4782, 0.1332, 0.0027], ["S", 0.4792, 0.1349, 0.1212], ["Mo", 0.979, 0.8001, 0.0633], ["S", 0.6461, 0.469, 0.003], ["S", 0.6465, 0.4673, 0.1208], ["Mo", 0.9774, 0.2993, 0.06], ["S", 0.6441, 0.9659, 0.0035], ["S", 0.6452, 0.9684, 0.1218], ["N", 0.3234, 0.204, 0.5607], ["O", 0.7168, 0.5352, 0.3794], ["Si", 0.7667, 0.5754, 0.3169], ["Si", 0.5025, 0.0242, 0.3691], ["O", 0.1259, 0.8559, 0.4912], ["Si", 0.8985, 0.8812, 0.5814], ["O", 0.6846, 0.8958, 0.757], ["Si", 0.3948, 0.3351, 0.6702], ["N", 0.9742, 0.9641, 0.2556], ["O", 0.0545, 0.5092, 0.8417], ["O", 0.4161, 0.8306, 0.7687], ["Si", 0.5449, 0.5397, 0.729], ["N", 0.4549, 0.3183, 0.2229], ["Al", 0.8583, 0.9203, 0.4632], ["N", 0.6018, 0.1953, 0.3912], ["Si", 0.1453, 0.4252, 0.8451], ["N", 0.0852, 0.2304, 0.5598], ["Si", 0.5268, 0.7749, 0.7715], ["O", 0.3215, 0.7256, 0.6403], ["Si", 0.2975, 0.4617, 0.4182], ["Al", 0.8928, 0.4177, 0.7058], ["O", 0.8283, 0.544, 0.6917], ["Si", 0.0719, 0.1273, 0.8428], ["O", 0.5409, 0.8764, 0.5826], ["Si", 0.0579, 0.1528, 0.3824], ["O", 0.6527, 0.9788, 0.5029], ["O", 0.9366, 0.0611, 0.7101], ["N", 0.5406, 0.0171, 0.6604], ["N", 0.2171, 0.1737, 0.8011], ["O", 0.9509, 0.6358, 0.7786], ["N", 0.7605, 0.0288, 0.2598], ["Al", 0.1283, 0.6201, 0.2702], ["N", 0.5168, 0.9009, 0.4053], ["N", 0.1789, 0.7973, 0.2737], ["Si", 0.4231, 0.8828, 0.618], ["O", 0.4286, 0.4385, 0.8248], ["N", 0.0019, 0.0896, 0.4411], ["N", 0.5596, 0.503, 0.663], ["Si", 0.8497, 0.9407, 0.7544], ["O", 0.0701, 0.5152, 0.6898], ["O", 0.2428, 0.2814, 0.6449], ["Si", 0.307, 0.1254, 0.3369], ["N", 0.3346, 0.9964, 0.361], ["O", 0.4882, 0.6508, 0.73], ["Si", 0.7265, 0.4509, 0.5219], ["N", 0.8547, 0.9491, 0.5307], ["Si", 0.8466, 0.6583, 0.7391], ["Al", 0.0972, 0.2354, 0.4882], ["Si", 0.3126, 0.8867, 0.7535], ["N", 0.4418, 0.2926, 0.3302], ["O", 0.7531, 0.4255, 0.3036], ["N", 0.6115, 0.5581, 0.292], ["N", 0.1979, 0.5355, 0.2276], ["Si", 0.25, 0.0649, 0.7653], ["N", 0.4111, 0.0733, 0.7444], ["N", 0.7149, 0.2766, 0.6749], ["N", 0.4984, 0.9736, 0.3024], ["Si", 0.7065, 0.931, 0.563], ["Al", 0.5588, 0.2339, 0.4542], ["O", 0.2905, 0.5321, 0.8789], ["O", 0.1713, 0.0429, 0.7102], ["Si", 0.0155, 0.9786, 0.6857], ["O", 0.9506, 0.3959, 0.5892], ["Si", 0.3254, 0.9347, 0.298], ["O", 0.2061, 0.7909, 0.7087], ["O", 0.2096, 0.9133, 0.7923], ["O", 0.3349, 0.7882, 0.5031], ["Si", 0.5924, 0.8962, 0.2778], ["N", 0.9123, 0.5555, 0.506], ["Si", 0.5091, 0.6093, 0.3239], ["O", 0.2225, 0.5621, 0.4148], ["Al", 0.4822, 0.9072, 0.4724], ["Si", 0.1617, 0.411, 0.2771], ["Si", 0.5638, 0.7831, 0.3912], ["Si", 0.163, 0.6698, 0.6647], ["Si", 0.5189, 0.1403, 0.6941], ["O", 0.5874, 0.1866, 0.5814], ["N", 0.4704, 0.5848, 0.3907], ["Al", 0.679, 0.4251, 0.6499], ["Al", 0.7012, 0.5812, 0.8418], ["N", 0.5945, 0.4299, 0.4793], ["Si", 0.9698, 0.7359, 0.5013], ["Si", 0.0888, 0.4501, 0.3789], ["O", 0.927, 0.0929, 0.3417], ["Si", 0.4671, 0.3961, 0.2782], ["O", 0.8581, 0.7429, 0.4608], ["O", 0.1588, 0.0987, 0.3572], ["O", 0.2082, 0.4246, 0.7866], ["Si", 0.373, 0.6179, 0.2318], ["N", 0.5814, 0.5721, 0.8943], ["O", 0.8659, 0.3691, 0.7692], ["O", 0.0682, 0.6775, 0.6194], ["N", 0.781, 0.123, 0.5836], ["Si", 0.6805, 0.1514, 0.628], ["O", 0.9452, 0.4153, 0.407], ["Si", 0.8917, 0.8895, 0.8675], ["Al", 0.9127, 0.407, 0.4707], ["N", 0.0623, 0.2626, 0.8651], ["N", 0.0912, 0.4856, 0.3162], ["Al", 0.4129, 0.3853, 0.5203], ["Al", 0.9388, 0.5509, 0.5826], ["Si", 0.9314, 0.0825, 0.2795], ["Al", 0.0566, 0.8682, 0.2796], ["O", 0.7852, 0.4647, 0.8481], ["Si", 0.4108, 0.1355, 0.593], ["N", 0.4561, 0.2231, 0.6531], ["O", 0.9311, 0.7597, 0.5596], ["N", 0.0556, 0.0071, 0.8883], ["N", 0.1552, 0.3345, 0.3791], ["N", 0.4669, 0.07, 0.4898], ["O", 0.5144, 0.7143, 0.828], ["Al", 0.6251, 0.335, 0.3505], ["O", 0.7632, 0.8863, 0.9014], ["Al", 0.6358, 0.1222, 0.5267], ["N", 0.7395, 0.4825, 0.5848], ["N", 0.5942, 0.7879, 0.3271], ["Si", 0.301, 0.3466, 0.7852], ["O", 0.9657, 0.2986, 0.4998], ["N", 0.286, 0.3705, 0.4713], ["N", 0.6847, 0.585, 0.7684], ["Si", 0.1706, 0.1726, 0.596], ["Al", 0.6072, 0.6235, 0.6056], ["Al", 0.2902, 0.9133, 0.5199], ["N", 0.9215, 0.9886, 0.8124], ["O", 0.062, 0.2466, 0.2634], ["O", 0.7286, 0.2998, 0.4961], ["O", 0.492, 0.5308, 0.5589], ["Al", 0.6775, 0.6085, 0.4337], ["O", 0.2671, 0.0486, 0.2786], ["Si", 0.4474, 0.5683, 0.8615], ["N", 0.8959, 0.825, 0.7195], ["N", 0.3606, 0.4885, 0.2816], ["O", 0.9108, 0.7135, 0.3055], ["O", 0.8535, 0.7318, 0.8585], ["N", 0.3339, 0.9579, 0.5896], ["Si", 0.9253, 0.4957, 0.8089], ["N", 0.4917, 0.7792, 0.2324], ["O", 0.6889, 0.7912, 0.4293], ["N", 0.0397, 0.0021, 0.62], ["Si", 0.9517, 0.263, 0.564], ["N", 0.3992, 0.3714, 0.7325], ["N", 0.7309, 0.8115, 0.6068], ["H", 0.7536, 0.0747, 0.227], ["H", 0.8863, 0.8924, 0.2367], ["H", 0.3919, 0.2141, 0.2182], ["H", 0.5057, 0.3694, 0.191], ["H", 0.0942, 0.0301, 0.9238], ["H", 0.638, 0.6586, 0.9161], ["H", 0.7709, 0.9772, 0.9042], ["H", 0.7396, 0.3744, 0.8646]]}, "structure_after_r2scan": {"lattice_angstrom": [[11.0, 0.0, 0.0], [-5.5, 9.526, 0.0], [0.0, 0.0, 26.212]], "sites_fractional": [["Mo", 0.0997, 0.5885, 0.0665], ["S", 0.7646, 0.255, 0.0055], ["S", 0.7666, 0.2552, 0.125], ["Mo", 0.2661, 0.9224, 0.0669], ["S", 0.9343, 0.5905, 0.0066], ["S", 0.9332, 0.5874, 0.1265], ["Mo", 0.0981, 0.088, 0.0662], ["S", 0.7647, 0.7535, 0.0083], ["S", 0.7674, 0.7577, 0.1275], ["Mo", 0.2631, 0.4204, 0.0673], ["S", 0.9316, 0.0865, 0.006], ["S", 0.9325, 0.0899, 0.1257], ["Mo", 0.4323, 0.7564, 0.0689], ["S", 0.1005, 0.4227, 0.006], ["S", 0.0928, 0.4171, 0.1248], ["Mo", 0.4322, 0.2562, 0.0663], ["S", 0.0983, 0.9196, 0.0078], ["S", 0.0992, 0.9226, 0.1265], ["Mo", 0.5995, 0.5902, 0.0684], ["S", 0.2651, 0.2563, 0.0066], ["S", 0.2629, 0.2527, 0.1258], ["Mo", 0.7657, 0.922, 0.0668], ["S", 0.4323, 0.5899, 0.0095], ["S", 0.4272, 0.5855, 0.1301], ["Mo", 0.5988, 0.0891, 0.0658], ["S", 0.2683, 0.7561, 0.0077], ["S", 0.2637, 0.7563, 0.127], ["Mo", 0.7679, 0.4227, 0.0655], ["S", 0.4311, 0.0888, 0.0066], ["S", 0.4334, 0.0901, 0.1261], ["Mo", 0.9321, 0.7546, 0.0675], ["S", 0.5994, 0.4253, 0.007], ["S", 0.6041, 0.4231, 0.1242], ["Mo", 0.9315, 0.2541, 0.0647], ["S", 0.5971, 0.9196, 0.0075], ["S", 0.6016, 0.9266, 0.1264], ["N", 0.3375, 0.2181, 0.5588], ["O", 0.7254, 0.5462, 0.3765], ["Si", 0.7715, 0.5829, 0.3134], ["Si", 0.5126, 0.0313, 0.367], ["O", 0.1411, 0.8691, 0.4904], ["Si", 0.9108, 0.8924, 0.5807], ["O", 0.7003, 0.9092, 0.7574], ["Si", 0.4071, 0.3487, 0.6691], ["N", 0.9779, 0.9707, 0.2535], ["O", 0.0632, 0.5165, 0.8421], ["O", 0.4323, 0.8474, 0.7684], ["Si", 0.5568, 0.553, 0.7287], ["N", 0.4459, 0.3064, 0.2248], ["Al", 0.8661, 0.931, 0.462], ["N", 0.6129, 0.2032, 0.3889], ["Si", 0.1572, 0.4354, 0.8454], ["N", 0.0988, 0.2432, 0.5579], ["Si", 0.5415, 0.7899, 0.7715], ["O", 0.3353, 0.7375, 0.6383], ["Si", 0.3031, 0.4703, 0.4154], ["Al", 0.9058, 0.4315, 0.7048], ["O", 0.8399, 0.5567, 0.691], ["Si", 0.0882, 0.1392, 0.8432], ["O", 0.5553, 0.8901, 0.5814], ["Si", 0.0639, 0.1618, 0.381], ["O", 0.6669, 0.9899, 0.5013], ["O", 0.9518, 0.075, 0.7105], ["N", 0.554, 0.0311, 0.6587], ["N", 0.2329, 0.1873, 0.801], ["O", 0.9633, 0.6465, 0.7779], ["N", 0.7655, 0.0383, 0.2581], ["Al", 0.141, 0.6294, 0.2663], ["N", 0.5293, 0.9092, 0.403], ["N", 0.1865, 0.8052, 0.2707], ["Si", 0.4367, 0.8961, 0.6167], ["O", 0.4424, 0.4558, 0.823], ["N", 0.0075, 0.1011, 0.4399], ["N", 0.5714, 0.5177, 0.662], ["Si", 0.8654, 0.9539, 0.7547], ["O", 0.0836, 0.5288, 0.6886], ["O", 0.2562, 0.2952, 0.6431], ["Si", 0.3125, 0.1309, 0.3381], ["N", 0.3437, 0.0026, 0.3603], ["O", 0.5006, 0.6646, 0.7303], ["Si", 0.7413, 0.4636, 0.5204], ["N", 0.8668, 0.9587, 0.5297], ["Si", 0.8593, 0.6706, 0.7386], ["Al", 0.1089, 0.2472, 0.4862], ["Si", 0.3285, 0.9023, 0.7522], ["N", 0.4476, 0.2979, 0.3307], ["O", 0.7578, 0.4322, 0.3006], ["N", 0.6143, 0.5611, 0.2888], ["N", 0.2036, 0.5397, 0.2235], ["Si", 0.2642, 0.0787, 0.7644], ["N", 0.4255, 0.0882, 0.7429], ["N", 0.7283, 0.2901, 0.6732], ["N", 0.5038, 0.9786, 0.3], ["Si", 0.7206, 0.9444, 0.5619], ["Al", 0.5735, 0.2448, 0.4521], ["O", 0.3027, 0.5459, 0.8784], ["O", 0.1861, 0.0583, 0.7092], ["Si", 0.0294, 0.9922, 0.6852], ["O", 0.968, 0.411, 0.5879], ["Si", 0.3306, 0.9404, 0.2972], ["O", 0.2237, 0.8057, 0.7072], ["O", 0.2245, 0.9267, 0.7909], ["O", 0.3502, 0.8, 0.5015], ["Si", 0.5974, 0.9009, 0.2748], ["N", 0.9272, 0.569, 0.5043], ["Si", 0.5123, 0.6166, 0.3191], ["O", 0.2243, 0.5681, 0.4142], ["Al", 0.497, 0.9184, 0.4704], ["Si", 0.1697, 0.4187, 0.2742], ["Si", 0.5705, 0.7868, 0.388], ["Si", 0.1777, 0.6832, 0.6634], ["Si", 0.5338, 0.155, 0.6927], ["O", 0.6001, 0.1984, 0.5795], ["N", 0.4678, 0.5933, 0.3848], ["Al", 0.6912, 0.4391, 0.6483], ["Al", 0.7126, 0.5936, 0.8414], ["N", 0.6107, 0.4449, 0.4774], ["Si", 0.9848, 0.7494, 0.5002], ["Si", 0.0946, 0.459, 0.3762], ["O", 0.9351, 0.0997, 0.3396], ["Si", 0.4682, 0.3975, 0.2777], ["O", 0.8739, 0.757, 0.4593], ["O", 0.1662, 0.1057, 0.3591], ["O", 0.2174, 0.4348, 0.7864], ["Si", 0.3804, 0.6179, 0.2234], ["N", 0.592, 0.5839, 0.8942], ["O", 0.8791, 0.3806, 0.7679], ["O", 0.0827, 0.6921, 0.6182], ["N", 0.7946, 0.1374, 0.5815], ["Si", 0.6939, 0.1653, 0.6262], ["O", 0.9499, 0.4248, 0.4038], ["Si", 0.9089, 0.9014, 0.8681], ["Al", 0.9287, 0.4216, 0.4684], ["N", 0.0795, 0.2738, 0.8667], ["N", 0.103, 0.4972, 0.3133], ["Al", 0.4241, 0.3999, 0.5187], ["Al", 0.953, 0.564, 0.5818], ["Si", 0.9368, 0.0902, 0.2773], ["Al", 0.0644, 0.8774, 0.277], ["O", 0.796, 0.4758, 0.8466], ["Si", 0.4242, 0.1492, 0.5916], ["N", 0.4706, 0.2383, 0.6515], ["O", 0.9434, 0.771, 0.5582], ["N", 0.0745, 0.018, 0.8884], ["N", 0.1603, 0.343, 0.3768], ["N", 0.4827, 0.0815, 0.488], ["O", 0.5277, 0.7302, 0.8284], ["Al", 0.6331, 0.342, 0.3482], ["O", 0.7848, 0.8998, 0.9047], ["Al", 0.6517, 0.1351, 0.5249], ["N", 0.7542, 0.4919, 0.5832], ["N", 0.604, 0.7953, 0.3237], ["Si", 0.3129, 0.3596, 0.7845], ["O", 0.9808, 0.3138, 0.4982], ["N", 0.2976, 0.3824, 0.4689], ["N", 0.6973, 0.5978, 0.7679], ["Si", 0.184, 0.1856, 0.5944], ["Al", 0.6136, 0.64, 0.6056], ["Al", 0.3064, 0.9258, 0.5185], ["N", 0.9374, 0.9998, 0.813], ["O", 0.067, 0.2539, 0.2611], ["O", 0.7431, 0.3127, 0.4939], ["O", 0.5044, 0.5455, 0.5575], ["Al", 0.6987, 0.6204, 0.4331], ["O", 0.266, 0.0518, 0.2798], ["Si", 0.4596, 0.5824, 0.861], ["N", 0.9106, 0.8384, 0.7193], ["N", 0.3648, 0.4909, 0.2774], ["O", 0.9156, 0.7213, 0.3015], ["O", 0.8659, 0.7423, 0.8589], ["N", 0.3483, 0.9718, 0.588], ["Si", 0.9366, 0.5058, 0.8083], ["N", 0.4977, 0.7798, 0.2302], ["O", 0.6945, 0.7927, 0.4274], ["N", 0.052, 0.0152, 0.6192], ["Si", 0.9667, 0.2778, 0.5624], ["N", 0.4104, 0.3846, 0.7314], ["N", 0.7437, 0.8254, 0.6062], ["H", 0.7567, 0.1128, 0.2381], ["H", 0.8889, 0.8986, 0.2353], ["H", 0.3822, 0.2012, 0.225], ["H", 0.4973, 0.3466, 0.1918], ["H", 0.1072, 0.0456, 0.9245], ["H", 0.6494, 0.6694, 0.9165], ["H", 0.7933, 0.9912, 0.9064], ["H", 0.7578, 0.3941, 0.8683]]}, "definitions": "The barrier for holes is the channel's valence edge less the insulator's, and that for electrons is the insulator's conduction edge less the channel's. By our own rule, the glass's valence edge passes over one filled level for every 20 anions, which in oxides usually puts it 0.2 to 0.7 eV under the highest, and with nitrogen can put it further. Its conduction edge passes over up to as many empty levels that are spread over fewer than ten atoms.", "run_times": ["r²SCAN and HSE06 on the channel in our DFT code, 2 runs (3 to 12 atoms): 8 to 30 s each on 16 vCPUs (AMD EPYC, Intel Xeon).", "melt, quench and vibrations of the glass with PET-MAD, 6 runs (124 atoms): 2,562 to 3,800 s each on 4 vCPUs (AMD EPYC).", "r²SCAN relaxation of the glass in our DFT code, 6 runs (124 atoms): 82 to 322 s each on 16 vCPUs (AMD EPYC, Intel Xeon).", "levels of the glass in our DFT code, once with HSE06 and twice with dielectric-dependent PBE0, 6 runs (124 atoms): 240 to 288 s each on 16 vCPUs (AMD EPYC).", "melt and quench of the film with PET-MAD, 16 runs (150 atoms): 2,241 to 3,450 s each on 4 vCPUs (AMD EPYC).", "relaxation of the sheet on the film with PET-MAD and D3, 16 runs (186 atoms): 435 to 943 s each on 4 vCPUs (AMD EPYC).", "r²SCAN+rVV10 relaxation of the stack in our DFT code, 16 runs (186 atoms): 49 to 140 s each on 16 vCPUs (AMD EPYC, Intel Xeon)."]}